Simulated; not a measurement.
{"formula": "Sr2CuGaO3S", "space_group": "P4/nmm", "property": "lattice thermal conductivity", "of": {"temperature_K": 300}, "method": {"name": "the phonons' Boltzmann equation with three-phonon, four-phonon and isotope scattering, and wave-like tunnelling between branches, on forces from r²SCAN", "program": "The DFT code, phono3py 4.13 and FourPhonon 1.3, with our own scripts for the force constants", "known_error": "In our test of r²SCAN near 300 K on 7 crystals with such strongly damped phonons, it was typically a factor of 1.4 from the measured value, and mostly too low."}, "notes": ["The crystal is taken as perfectly ordered, and any mixing of its elements on one kind of site, as in a solid solution, would usually lower the conductivity, and greatly if their masses differ widely.", "The conductivity is a mean over directions, for the perfect lattice as it is at 0 K, whether or not that survives to this temperature.", "The force constants were fitted to the forces in 68 randomly displaced supercells, with Born charges found by perturbation theory with r²SCAN.", "The strongest bonds set the cubic forces' share, which says little of a loosely held atom.", "The carriers' medians are weighted by the heat that each mode carries, and that of the free path needn't be the product of the other two. These medians follow whichever modes still carry the heat, so more scattering can raise them.", "The carriers' speed along a direction is only its part that way, and the figures that name no direction are of the mean.", "Branches are counted from the lowest at each wavevector.", "The phonons' mesh has 507 wavevectors, and a listed mode's share of the heat is that of all its equivalent wavevectors together. The modes nearest Γ also stand for the longer waves that the mesh misses, so their shares, and those of the lowest frequencies, depend on the mesh. The four-phonon rates are sampled at random, so the lifetime and share of a mode that is scattered mostly that way can be far off.", "Tunnelling between branches is in the conductivity, and is left out of the shares of the heat and of the medians.", "The grains' walls are taken to scatter every phonon. The values by axis within one grain have the bulk crystal's tunnelling.", "An element's sites are numbered in the order in which the structure lists them.", "Wavevectors q are in the reciprocal axes of the conventional cell.", "The remaining notes are on the crystal's structure and ground state.", "r²SCAN puts Cu's and Ag's filled d levels too high, so such a compound's gap is typically 0.8 to 1.5 eV too narrow, and can close."], "caution": "Some of these results are doubtful; see the notes after them.", "values": {"conductivity_W_per_m_K": 2.8, "conductivity_by_axis_W_per_m_K": {"a": 3.4, "b": 3.4, "c": 1.5}, "isotopically_pure_conductivity_W_per_m_K": 2.8, "conductivity_in_100_nm_grains_W_per_m_K": 2.3, "conductivity_by_axis_within_one_100_nm_grain_W_per_m_K": {"a": 2.9, "b": 2.9, "c": 0.97}, "frequency_below_which_heat_is_carried_in_100_nm_grains_cm-1": {"50%": 109, "90%": 404}, "percent_of_heat_by_the_lowest_three_branches_in_100_nm_grains": 33, "lattice_thermal_diffusivity_mm2_per_s": 1.1, "isochoric_heat_capacity_MJ_per_m3_K": 2.45, "heat_carriers": {"median_free_path_nm": 6.2, "median_speed_km_per_s": 2.6, "median_lifetime_ps": 3.0, "percent_of_heat_capacity_that_carries_half_the_heat": 2.0}, "heat_carriers_along_the_best_direction": {"median_speed_km_per_s": 2.0, "median_lifetime_ps": 2.3, "percent_of_heat_capacity_that_carries_half_the_heat": 2.2}, "heat_carriers_along_the_worst_direction": {"median_speed_km_per_s": 2.8, "median_lifetime_ps": 23, "percent_of_heat_capacity_that_carries_half_the_heat": 0.08}, "frequency_below_which_heat_is_carried_cm-1": {"50%": 76, "90%": 374}, "percent_of_heat_by_frequency_cm-1": {"0 to 50": 38, "50 to 100": 17, "100 to 150": 14, "150 to 200": 5, "200 to 250": 5, "250 to 300": 4, "300 to 350": 4, "350 to 400": 4, "400 to 450": 3, "450 to 500": 3, "over 500": 2}, "percent_of_heat_by_branch": {"1": 15, "2": 17, "3": 12, "4": 3, "5": 5, "6": 1, "7 to 48": 48}, "modes_that_carry_the_most_heat": [{"branch": 3, "at": "q = (0, 0, 1/3)", "equivalent_wavevectors": 2, "frequency_cm-1": 36, "speed_km_per_s": 4.8, "lifetime_ps": 32, "percent_of_heat": 4.3}, {"branch": 3, "at": "q = (1/13, 0, 0)", "equivalent_wavevectors": 4, "frequency_cm-1": 37, "speed_km_per_s": 5.4, "lifetime_ps": 14, "percent_of_heat": 4.2}, {"branch": 2, "at": "q = (1/13, 0, 0)", "equivalent_wavevectors": 4, "frequency_cm-1": 25, "speed_km_per_s": 3.5, "lifetime_ps": 30, "percent_of_heat": 3.7}, {"branch": 1, "at": "q = (1/13, 0, 1/3)", "equivalent_wavevectors": 8, "frequency_cm-1": 28, "speed_km_per_s": 2.6, "lifetime_ps": 26, "percent_of_heat": 3.3}, {"branch": 1, "at": "q = (1/13, 0, 0)", "equivalent_wavevectors": 4, "frequency_cm-1": 22, "speed_km_per_s": 3.3, "lifetime_ps": 29, "percent_of_heat": 3.2}, {"branch": 2, "at": "q = (1/13, 0, 1/3)", "equivalent_wavevectors": 8, "frequency_cm-1": 33, "speed_km_per_s": 3.1, "lifetime_ps": 16, "percent_of_heat": 2.9}, {"branch": 5, "at": "q = (1/13, 0, 1/3)", "equivalent_wavevectors": 8, "frequency_cm-1": 53, "speed_km_per_s": 4.4, "lifetime_ps": 8.0, "percent_of_heat": 2.9}, {"branch": 2, "at": "q = (1/13, 1/13, 0)", "equivalent_wavevectors": 4, "frequency_cm-1": 31, "speed_km_per_s": 3.2, "lifetime_ps": 21, "percent_of_heat": 1.9}], "heat_capacity_weighted_anharmonic_linewidth_percent_of_frequency": 5.1, "that_linewidth_without_four_phonon_scattering_percent": 3.2, "cubic_forces_at_classical_thermal_displacements_percent_of_harmonic": 18, "four_phonon_percent_of_heat_carrying_phonons_scattering": 16, "tunnelling_percent_of_conductivity": 13}, "structure": {"origin_choice": 2, "cell": {"a": 3.858, "c": 15.749}, "sites": [["Sr", "2c", 0.25, 0.25, 0.1843], ["Sr", "2c", 0.25, 0.25, 0.4133], ["Cu", "2a", 0.75, 0.25, 0], ["Ga", "2c", 0.25, 0.25, 0.6884], ["O", "2c", 0.25, 0.25, 0.5693], ["O", "4f", 0.75, 0.25, 0.2884], ["S", "2c", 0.25, 0.25, 0.9099]], "relaxed_in": "r²SCAN", "starting_structure": "a calculated one from the Materials Project"}, "ground_state": {"method": "r²SCAN", "program": "dft", "energy_above_hull_meV_per_atom": 15, "magnetic_order": "none"}, "notes_on_the_results": {"notes": ["The conductivity would be 28% higher without four-phonon scattering, and 1% lower in the relaxation-time approximation.", "Our own correction for the longest sound waves, which phono3py's mesh samples poorly, gives 11% of the conductivity.", "Tunnelling isn't calculated again for the mean values without four-phonon scattering, with one isotope of each element and in grains, but is held at 0.36 W/(m K).", "By the fitted force constants, the lowest optical mode at Γ is 59 cm⁻¹, moving the atoms mostly perpendicular to c, with 68% of its kinetic energy on Cu and 18% on Sr (18% on Sr2); and the lowest mode of the waves that double the cell, at Z, is 32 cm⁻¹, moving the atoms mostly perpendicular to c, with 57% of its kinetic energy on Sr (37% on Sr2 and 20% on Sr1), 24% on Ga and 16% on O. Under 40 cm⁻¹ the fit can be off by tens of cm⁻¹, and can hide a weak instability.", "At 300 K its phonons are strongly damped. Heat then also shifts their frequencies, which is left out, and can change the value by a third or more.", "A separate calculation of its harmonic spectrum, by frozen waves, found no imaginary mode at its own wavevectors."]}, "run_times": {"this_property": ["Drawing of randomly displaced supercells: 2 s on 4 vCPUs (AMD EPYC).", "r²SCAN single point, 60 runs: from 12 s (80 atoms, 4 k-points) to 49 s (80 atoms, 18 k-points) on 16 vCPUs (AMD EPYC), summing to 19 min.", "r²SCAN single point, 12 runs (48 atoms, 6 k-points): 20 to 29 s each on 4 vCPUs (AMD EPYC), summing to 5.0 min.", "r²SCAN DFPT permittivity and Born charges with their ground state (16 atoms, 98 k-points, further k-points of its own for the field's response): 48 s on 16 vCPUs (AMD EPYC).", "phono3py and FourPhonon, phonon Boltzmann transport with three-phonon scattering and randomly sampled four-phonon processes, after a fit of force constants to given forces (16 atoms, 507 three-phonon q-points): 4.6 min on 16 vCPUs (AMD EPYC).", "Together these used 6.9 vCPU-hours."]}}